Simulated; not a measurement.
{"formula": "Sc2Pt2In3Ga", "space_group": "Cm", "property": "optical response and colour of a metal", "method": {"name": "r²SCAN", "program": "dft", "known_error": "In our tests on 21 metals, its reflectance near 633 nm missed the measured one by 4 percentage points in the median, but by 19 to 28 in copper, TiN and AuAl₂, and in an earlier test by 38 in VN."}, "notes": ["The spectrum is that of independent particles, without local fields or spin–orbit coupling. The free electrons' damping isn't calculated, but taken as 0.1 eV. The transitions between bands are smeared by 0.1 eV, and their lifetimes, which would smooth peaks and dips, are left out.", "A reflectance is a flat surface's at normal incidence, and the colour is that of its mirror reflection in daylight. They and ε are means over polarisations. The film is free-standing and has that mean ε, and the sunlight is AM1.5G. The sphere is far smaller than the wavelength, and a value for a range is a mean over photon energy.", "The lowest plasmon is taken as the first energy at which ε₁ rises through zero with an ε₂ under 2, or under 5 if that zero is sharp. The strongest peak of energy loss can lie far higher. Over 8 eV ε₁ often grazes zero, so the plasmon can be many eV wide, and another zero could have counted. Its energy hasn't been tested against measurement."], "values": {"unscreened_plasma_energy_of_free_electrons_eV": 3.81, "least_unscreened_plasma_energy_over_polarisations_eV": 3.15, "polarisation_of_plasmon_and_onset": "in the direction in which the crystal conducts best", "lowest_plasmon_eV": 13.04, "interband_onset_eV": null, "reflectance_percent": {"450 nm": 51, "550 nm": 51, "633 nm": 54, "650 nm": 55}, "permittivity_at_633_nm": {"ε1": -0.31, "ε2": 20}, "interband_ε2": {"0.5 eV": 37, "0.75 eV": 28, "1 eV": 30, "1.25 eV": 30, "1.5 eV": 26, "2 eV": 19, "3 eV": 15, "5 eV": 9.1}, "plasmonic_quality_−ε1/ε2_at_633_nm": 0.02, "colour_CIELAB": {"L*": 77, "a*": 2, "b*": 1, "C*": 2}, "sunlight_absorbed_by_an_opaque_piece_percent": 44, "daylight_through_a_10_nm_film_percent": 24, "width_of_hyperbolic_range_eV": 0.0, "absorption_of_a_small_sphere_in_water_um2_per_um3": {"400 to 700 nm": 15, "700 to 1350 nm": 5.1}, "mean_interband_ε2_from_800_to_2500_nm": 29}, "structure": {"cell": {"a": 10.085, "b": 4.3, "c": 7.265, "beta": 91.18}, "sites": [["Sc", "2a", 0, 0, 0], ["Sc", "2a", 0.1563, 0, 0.5378], ["Pt", "2a", 0.2773, 0, 0.9842], ["Pt", "2a", 0.8606, 0, 0.5176], ["In", "2a", 0.4342, 0, 0.2987], ["In", "2a", 0.4556, 0, 0.71], ["In", "2a", 0.708, 0, 0.2053], ["Ga", "2a", 0.7201, 0, 0.8059]], "relaxed_in": "r²SCAN", "starting_structure": "a calculated one from the Open Quantum Materials Database"}, "ground_state": {"method": "r²SCAN", "program": "dft", "energy_above_hull_meV_per_atom": 42, "magnetic_order": "none"}, "notes_on_the_results": {"notes": ["The free electrons' plasma energy is 3.81 eV (4.5 along b, 3.6 at 6° from a and 3.1 nearly perpendicular to the ab plane). The plasmon is given for light polarised in the direction in which the crystal conducts best. That polarisation's ε₁ first rises through zero at 1.28 eV, but with an ε₂ of 20 that is too damped to count as a plasmon. The lowest zero that is sharp, or has little loss, is the plasmon at 13.04 eV.", "For light polarised in the direction in which the crystal conducts best, the ε₂ of the transitions between bands is already over 1 at 0.3 eV, the lowest energy that is looked at, so no onset is given. A clear window, in which it stays under 1 just above the plasmon, is looked for only where the plasmon lies under 5 eV.", "At 633 nm, by axis, ε is −4.0 + 21i at 30° from a, −0.07 + 16i along b and 3.1 + 23i at 31° from c. Depending on the polarisation, the reflectance runs from 50 to 58%, a contrast of 8 points.", "The absorption of a small sphere of it in water has no strong, clear peak between 0.5 and 5 eV, but rises to 62 μm² per μm³ by 5 eV. The sphere's plasmon needs ε₁ near −3.5 and a small ε₂.", "From 1.43 eV to 5.02 eV, ε₁ is negative for one polarisation and positive for another, and that is the widest of several such stretches. But to count as hyperbolic it has to be larger in size than ε₂ in both, and no such range is 0.05 eV wide. Within that stretch it comes nearest at 4.48 eV, where ε is −6.0 + 7.9i perpendicular to the ab plane and 2.3 + 9.3i along a."]}, "run_times": {"this_property": ["r²SCAN single point with independent-particle optics (8 atoms, 360 k-points, 122 bands, k·p interpolation between the k-points): 2.8 min on 4 vCPUs (AMD EPYC)."]}}